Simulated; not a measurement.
{"material": "amorphous In₇₁Ga₂₃Sn₆ oxide", "family": "amorphous oxide semiconductors", "design": {"base": "In", "second": "Sn", "second_percent": 6, "third": "Ga", "third_percent": 23, "fourth": null, "fourth_percent": 0}, "nominal_atomic_percent": {"Ga": 9.09, "In": 28.06, "O": 60.47, "Sn": 2.37}, "method": "The learned potential PET-MAD-S 1.6 cooled 6 melts of about 100 atoms (starting temperature 3200 to 3600 K) at 70 to 240 K/ps, with its pressure corrected to DFT's, to 45% of their starting temperature, and then to 300 K in a few ps. r²SCAN+rVV10 then relaxed each glass's atoms and volume at 0 K. Springs kept the hot anions from pairing. So fast a quench leaves more disorder than a real glass has, and the composition may really crystallise or unmix. VASP then calculated the cells in r²SCAN+rVV10 at one k-point, without spin. A cell counts as relaxed if no force is over 0.15 eV/Å. A learned potential proposes how the ions follow a strain or a field, and directions in which it slides are pinned. That can leave one cell's modulus a fifth too high. The moduli are Voigt's averages, an upper bound. Neighbours are counted within 1.32 times the cation's usual distance to its three nearest anions, and their means are over the cations. The mean bond length averages each kind of bond's median. The formation energy is from the elements' crystals and molecules, whose runs had their own cutoff and k-meshes, with no correction. The electrons' responses are plain r²SCAN's. ε∞ is from our DFT code, by perturbation theory on a 3×3×3 mesh, with the cells as VASP had relaxed them. The ions' part of κ is VASP's, with Born charges from a finite field at one k-point. The spectrum is VASP's, of independent electrons on a 3×3×3 mesh, with the empty bands raised by HSE06's shift. Tauc's line is fitted where α is 30,000 to 200,000 per cm, and no gap is given where it ends well below the cells' lowest transitions. The index is at 633 nm, from our DFT code's ε∞, with that spectrum's dispersion.", "check_against_measurements": {"summary": "Against measurements on dense films and bulk glasses of oxides and oxynitrides, this method's mean error, and its root-mean-square error in a change, were: density 1% low and 5% (45 cases); Young's modulus 18% low and 21% (29 cases); index 1% high and 3% (34 cases); dielectric constant κ 3% low and 37% (76 cases); Tauc gap 13% low and 23% (31 cases, and 1 with no value). Over amorphous materials of all sorts, they were 1% high and 2% for 50 bond lengths, and 1% high and 13% for 53 coordination numbers. No formation energy or thermal conductivity was compared. Those cases had ε∞ from VASP's finite field at one k-point, so the index and κ with our DFT code's ε∞ haven't been compared with measurements.", "properties": {"density": {"bar": "met", "least_change_taken_as_resolved": "12%"}, "Young's modulus": {"bar": "missed, with an error in a change of 21% (23% among films), against a bar of 11% and 64% for predicting no change", "least_change_taken_as_resolved": "26%"}, "refractive index": {"bar": "missed, with an error in a change of 4.1% among films, against a bar of 3.5% and 19% for predicting no change", "least_change_taken_as_resolved": "7%"}, "dielectric constant κ": {"bar": "missed, with an error in a change of 37% (45% among films), against a bar of 15% and 90% for predicting no change", "least_change_taken_as_resolved": "57%"}, "mean bond length": {"bar": "missed, with an error in a change of 2.7% among films, against a bar of 2% and 22% for predicting no change", "least_change_taken_as_resolved": "4%"}, "mean coordination number": {"bar": "missed, with an error in a change of 13% (15% among films), against a bar of 10% and 69% for predicting no change", "least_change_taken_as_resolved": "17%"}}}, "density_g_per_cm3": {"mean": 6.583, "standard_error": 0.045, "cells": 6}, "youngs_modulus_gpa": {"mean": 111.277, "standard_error": 4.47, "cells": 6}, "refractive_index": {"mean": 2.144, "standard_error": 0.006, "cells": 4}, "static_dielectric_constant": {"mean": 15.323, "standard_error": 0.808, "cells": 4}, "mean_coordination": {"mean": 5.408, "standard_error": 0.044, "cells": 6}, "mean_bond_length_angstrom": {"mean": 2.102, "standard_error": 0.003, "cells": 6}, "formation_energy_ev_per_atom": {"mean": -1.832, "standard_error": 0.004, "cells": 6}, "reuss_lower_bound_on_youngs_modulus_gpa": 100.014, "neighbours": {"Ga": {"O": {"number": 4.509, "median_distance_angstrom": 1.884}}, "In": {"O": {"number": 5.669, "median_distance_angstrom": 2.161}}, "O": {"Ga": {"number": 0.681, "median_distance_angstrom": 1.884}, "In": {"number": 2.632, "median_distance_angstrom": 2.161}, "Sn": {"number": 0.223, "median_distance_angstrom": 2.069}}, "Sn": {"O": {"number": 5.786, "median_distance_angstrom": 2.069}}}, "notes_on_the_results": {"remarks": ["1 of the 6 melts showed Bragg peaks at first, and ended amorphous only when cooled again, faster.", "HSE06's highest filled and lowest empty levels at Γ, which may be a defect's, lie 2.14, 2.31, 2.25, 2.15 eV apart in the cells. It puts the six levels on each side of the gap 1.09 eV further apart, on average, than r²SCAN does.", "No Tauc gap is given, since the fitted line ends below the cells' lowest transitions.", "The cells' own indices are 2.160, 2.139, 2.144, 2.135, and those cells' mean density is 6.537 g/cm³."]}, "run_times": ["r²SCAN response to a field in our DFT code, 4 runs (96 to 104 atoms): 27 to 41 s each on one H100."]}